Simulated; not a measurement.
{"formula": "Sr2MgMoO6", "space_group": "P2_1/c", "property": "Bader charges", "method": {"name": "r²SCAN, with Bader's analysis of the density", "program": "our DFT code", "known_error": "In our tests on over 100 crystals, our DFT code's and VASP's mean charges of an element differed by 0.01 e in the median, and by about 0.3 e at most, in perchlorates, where our DFT code's match a calculation with all the electrons."}, "notes": ["A Bader charge is not an oxidation state: in a salt it's usually smaller, and in an alloy it also counts how the atoms share the space.", "Our own script averages the atoms' charges, and gives any maximum of the density on a bond between two like atoms of a non-metal or metalloid to those atoms.", "The remaining notes are on the crystal's structure and ground state.", "The gap in r²SCAN is typically 20 to 30% too narrow, by our tests."], "values": {"mean_charges_e": {"Sr": 1.64, "Mg": 1.76, "Mo": 2.87, "O": -1.32}, "mean_basin_volumes_Å3": {"Sr": 15.8, "Mg": 4.4, "Mo": 8.2, "O": 13.2}}, "structure": {"cell": {"a": 5.603, "b": 5.577, "c": 9.662, "beta": 125.38}, "sites": [["Sr", "4e", 0.2519, 0.0085, 0.7498], ["Mg", "2a", 0, 0, 0], ["Mo", "2d", 0.5, 0, 0.5], ["O", "4e", 0.2129, 0.003, 0.2593], ["O", "4e", 0.2712, 0.7288, 0.0239], ["O", "4e", 0.2966, 0.2457, 0.0241]], "relaxed_in": "r²SCAN", "starting_structure": "a calculated one from the Alexandria database"}, "ground_state": {"method": "r²SCAN", "program": "our DFT code", "energy_above_hull_meV_per_atom": 0, "magnetic_order": "none"}, "run_times": {"this_property": ["Our DFT code, r²SCAN single point with Bader charges (20 atoms, 150 k-points): 14 s on 16 vCPUs (AMD EPYC)."]}}